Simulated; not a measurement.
{"formula": "Ni2SeS", "space_group": "P3m1", "property": "relaxed structure and formation energy", "method": {"name": "r²SCAN", "program": "dft", "known_error": "On magnetic metals in our tests, it missed measured formation enthalpies by 0.08 eV per atom and volumes by 2% on average. Its competing phases and elements may have used any of our builds. Put on one zero, their energies agreed within 0.13 meV per atom in nine of ten, but about one magnetic run in fifty ended in another state."}, "notes": ["A learned potential took the relaxation's first steps, and DFT finished it. No distortion of lower symmetry was looked for, except any that an order of spins or orbitals brings, so the crystal may be unstable against one.", "The hull is built from a list of measured and predicted phases of these elements, in the same method. Most of those were relaxed by a learned potential and then loosely by DFT, which in a few left the potential's cell as it was.", "In our tests the cohesive energies of 22 transition metals missed by 0.4 eV per atom on average, and a compound carries its elements' errors in proportion.", "The states at the Fermi level are averaged over about 0.1 eV.", "A label such as Ni1 counts that element's sites, in the structure's order.", "Our list of phases has no other structure of this formula, so none was compared.", "Without a U, r²SCAN can turn an insulating sulfide or selenide with moments into a metal, as r²SCAN did GaV₄S₈ in our tests, though most such metals had no gap in HSE06 either."], "caution": "Some of these results are doubtful; see the notes after them.", "values": {"formation_energy_eV_per_atom": -0.308, "energy_above_hull_meV_per_atom": 110, "cohesive_energy_eV_per_atom": 4.0, "band_gap_eV": 0.0, "states_at_fermi_level_per_eV_per_atom": 0.84, "unenhanced_sommerfeld_coefficient_mJ_per_K2_per_mol_of_atoms": 1.97, "density_g_per_cm3": 5.51, "volume_Å3_per_atom": 17.22, "magnetic_order": "antiferromagnetic", "kind_of_order_is_decided_in_this_method": true, "net_moment_μB_per_formula_unit": 0.0, "dimensions_of_bonding": 3, "is_polar": true, "nearest_neighbours_Å": {"Ni–S": 2.16, "Ni–Se": 2.32}, "neighbours": {"Ni1": "3 S at 2.17 Å and 1 Se at 2.33 Å [NiS₃Se tetrahedron, angles 104 to 114°]", "Ni2": "1 S at 2.16 Å and 3 Se at 2.32 Å [NiSSe₃ tetrahedron, angles 103 to 115°]", "Se": "4 Ni (3 at 2.32 and 1 at 2.33 Å)", "S": "4 Ni (1 at 2.16 and 3 at 2.17 Å)"}, "shortest_distances_of_other_pairs_Å": {"Ni–Ni": 3.41}, "lowest_mixture_of_other_formulas": [{"formula": "Ni3Se4", "space_group": "Fd-3m", "share_of_atoms": 0.438, "formation_energy_eV_per_atom": -0.368, "structure_is_from": "the Materials Project"}, {"formula": "Ni3S2", "space_group": "R32", "share_of_atoms": 0.312, "formation_energy_eV_per_atom": -0.432, "structure_is_from": "the Materials Project"}, {"formula": "NiS", "space_group": "P6_3/mmc", "share_of_atoms": 0.25, "formation_energy_eV_per_atom": -0.486}], "energy_above_that_mixture_meV_per_atom": 110}, "structure": {"cell": {"a": 3.642, "c": 5.998}, "sites": [["Ni", "1a", 0, 0, 0], ["Ni", "1b", "1/3", "2/3", 0.4473], ["Se", "1a", 0, 0, 0.6123], ["S", "1b", "1/3", "2/3", 0.0874]], "relaxed_in": "r²SCAN", "before_relaxation": {"source": "a calculated one from the Alexandria database", "space_group": "P3m1", "cell": {"a": 3.682, "c": 5.935}, "sites": [["Ni", "1a", 0, 0, 0], ["Ni", "1b", "1/3", "2/3", 0.4404], ["Se", "1a", 0, 0, 0.6054], ["S", "1b", "1/3", "2/3", 0.077]]}}, "notes_on_the_results": {"notes": ["Through its 1 Se and 3 S, Ni1 shares corners with 12 Ni (Ni–S/Se–Ni 104 to 115°). Through its 3 Se and 1 S, Ni2 shares corners with 12 Ni (Ni–S/Se–Ni 103 to 115°).", "The formation energy is relative to ferromagnetic fcc Ni, trigonal Se and orthorhombic S₈.", "DFT often gives a metal weak moments that the real one lacks, so this one's may not be real."]}, "run_times": {"relaxation_and_ground_state": ["The learned potential PET-OMat, first guess at the structure, which DFT may not use (4 atoms): 13 s on 4 vCPUs (AMD EPYC).", "r²SCAN single point, 9 runs: from 9 s (4 atoms, 847 k-points, light settings) to 49 s (4 atoms, 196 k-points, spin-polarised) on 4 vCPUs (Intel Xeon), summing to 3.5 min.", "r²SCAN single point, 5 runs (8 atoms, spin-polarised): from 20 s (576 k-points, light settings) to 33 s (1,800 k-points) on 16 vCPUs (Intel Xeon), summing to 2.2 min.", "r²SCAN relaxation (4 atoms, 648 k-points, spin-polarised, 9 steps): 9.7 min on 4 vCPUs (Intel Xeon).", "r²SCAN relaxation, 3 runs (spin-polarised): from 16 s (8 atoms, 400 k-points, 5 steps) to 51 s (4 atoms, 3,600 k-points, 6 steps) on 16 vCPUs (Intel Xeon), summing to 1.7 min.", "r²SCAN single point with band energies (8 atoms, 1,800 k-points, bands at 182 k-points, spin-polarised): 37 s on 16 vCPUs (Intel Xeon).", "Together these used 2.1 vCPU-hours."]}}